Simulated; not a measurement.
{"formula": "NbW4Mo3", "space_group": "Pmmm", "property": "plasma frequency and Fermi velocity", "method": {"name": "r²SCAN", "program": "The DFT code and BoltzTraP2 26.3.1", "known_error": "In our tests on 28 metals, its plasma frequencies missed the measured ones by 13% in the median and were mostly too high, most of all in the magnets Fe and FeSn, at 1.7 and 2.6 times the measured."}, "notes": ["BoltzTraP2 interpolated the bands from 1815 irreducible k-points. The sums over the Fermi surface are at 300 K, without spin–orbit coupling. The plasma frequency is Drude's, unscreened. All electrons are taken to have one mean free path λ, which isn't calculated. Correlations that make electrons heavier are left out."], "structure": {"cell": {"a": 3.176, "b": 4.489, "c": 8.993}, "sites": [["Nb", "1a", 0, 0, 0], ["W", "1f", 0.5, 0.5, 0], ["W", "1h", 0.5, 0.5, 0.5], ["W", "2s", 0.5, 0, 0.2548], ["Mo", "1c", 0, 0, 0.5], ["Mo", "2r", 0, 0.5, 0.2522]], "relaxed_in": "r²SCAN", "starting_structure": "a calculated one from the Alexandria database"}, "values": {"plasma_frequency_eV": 7.09, "rms_fermi_velocity_1e5_m_per_s": 8.58, "resistivity_times_mean_free_path_1e-16_ohm_m2": 8.91, "lowest_plasma_frequency_eV": 7.09, "highest_plasma_frequency_eV": 7.1, "resistivity_times_mean_free_path_along_best_axis_1e-16_ohm_m2": 8.85, "resistivity_times_mean_free_path_along_worst_axis_1e-16_ohm_m2": 9.02}, "ground_state": {"method": "r²SCAN", "program": "dft", "energy_above_hull_meV_per_atom": 28, "magnetic_order": "none"}, "notes_on_the_results": {"notes": ["The plasma frequency is 7.10 eV along c, 7.09 along b and 7.09 along a, with a root mean square of 7.09. On their own k-mesh, these sums have 0.42 states per eV and atom at the Fermi level.", "The resistivity times λ is 8.85 × 10⁻¹⁶ Ω m² along a, 8.88 along b and 9.02 along c, with a harmonic mean of 8.91."]}, "run_times": {"this_property": ["r²SCAN single point with band energies (8 atoms, 324 k-points, bands at 115 k-points): 17 s on 4 vCPUs (AMD EPYC).", "r²SCAN single point with band energies, 7 runs (8 atoms, 324 k-points): from 9 s (bands at 276 k-points) to 18 s (bands at 907 k-points) on 16 vCPUs (AMD EPYC), summing to 85 s.", "BoltzTraP2, band interpolation and Boltzmann transport, 4 runs (8 atoms): from 12 s (10 bands, 115 irreducible k-points) to 32 s (11 bands, 1,815 irreducible k-points) on 4 vCPUs (Intel Xeon), summing to 86 s.", "Together these used 30 vCPU-minutes."]}}